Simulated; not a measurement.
{"formula": "InGaP2", "space_group": "P-4m2", "property": "thermal expansion", "method": {"name": "the quasi-harmonic approximation to first order (Grüneisen's relation), by finite displacements in r²SCAN", "program": "The DFT code for the forces and stresses, with our own scripts for the phonons and their sums", "known_error": "In our test of r²SCAN on 31 insulators without moments, mostly simple and all bonded in three dimensions, the mean coefficient near 300 K was typically 9% from the measured one, and nine in ten were within 20%, while the seven whose axes were compared, all uniaxial, were typically 1 × 10⁻⁶/K off along an axis and 4 at worst, which a crystal that expands more may exceed."}, "notes": ["The phonons are frozen waves at 12 special wavevectors, in supercells of up to 32 atoms, with the crystal pulled and pushed by up to 0.8%.", "The modes and the stiffness are kept as at 0 K, so above 300 K a real crystal's coefficient usually rises further than these do.", "The full quasi-harmonic approximation, which lets the crystal soften as it swells and here, as a simplification, takes each frequency as a straight line in the strain, tends to overshoot in insulators.", "The listed modes are at the volume of 0 K, and their Grüneisen parameters are for pressure from all sides. A single mode's is less sure than a group's, above all at a low frequency.", "Left out are defects, melting and other changes of phase, and any anharmonicity beyond the modes' shift with strain.", "A mean coefficient is over the directions, and at one temperature unless a range is named. The bulk moduli are Reuss's bound. Those at 0 and 300 K are the static lattice's at those temperatures' volumes, so they have only the softening that comes from swelling. The modes are grouped by frequency, and their Grüneisen parameters are weighted by heat capacity. Those, the thermal pressures and any compliances are at the volume of 0 K with zero-point motion, and the mean coefficient is the thermal pressure over three times the modulus there.", "Wavevectors q are in the reciprocal axes of the conventional cell.", "The remaining notes are on the crystal's structure and ground state.", "The gap in r²SCAN is typically 20 to 30% too narrow, by our tests."], "caution": "The crystal's structure or ground state is in some doubt; see the notes after the results.", "values": {"mean_linear_expansion_at_300_K_1e-6_per_K": 5.3, "expansion_by_axis_at_300_K_1e-6_per_K": {"a": 5.5, "b": 5.5, "c": 4.9}, "thermal_pressure_by_axis_at_300_K_MPa_per_K": {"a": 1.2, "b": 1.2, "c": 1.2}, "compliances_at_0_K_per_TPa": {"S11 + S12": 8.64, "S13": -4.1, "S33": 12.4}, "mean_linear_expansion_by_temperature_1e-6_per_K": {"100 K": 1.5, "200 K": 4.2, "300 K": 5.3, "400 K": 5.7, "500 K": 5.9, "700 K": 6.1, "1000 K": 6.3, "1300 K": 6.3}, "mean_linear_expansion_from_300_to_1000_K_1e-6_per_K": 6.0, "fully_quasi_harmonic_expansion_at_300_K_1e-6_per_K": 5.4, "mean_gruneisen_parameter_at_300_K": 0.74, "mean_frequency_by_half_of_the_modes_cm-1": {"lower": 115, "upper": 334}, "gruneisen_parameter_by_half_of_the_modes": {"lower": 0.2, "upper": 1.4}, "part_of_mean_expansion_by_half_of_the_modes_1e-6_per_K": {"lower": 0.9, "upper": 4.4}, "thermal_pressure_at_300_K_MPa_per_K": 1.2, "zero_point_swelling_percent_of_volume": 0.43, "volume_at_300_K_Å3_per_atom": 23.05, "density_at_300_K_g_per_cm3": 4.44, "static_bulk_modulus_GPa": 77, "bulk_modulus_at_0_K_GPa": 75, "bulk_modulus_at_300_K_GPa": 75, "heat_capacity_at_constant_pressure_at_300_K_J_per_K_mol_atoms": 22.3, "specific_heat_at_300_K_J_per_g_K": 0.362, "calculated_wavevectors": [{"at": "q = (1/8, 0, 1/8)", "percent_of_zone": 6.2, "modes_as_cm-1_and_gruneisen_parameter": [[34, -0.2], [34, -0.1], [71, 1.0], [86, -0.8], [100, -0.1], [201, 1.05], [318, 1.17], [320, 1.3], [327, 1.36], [329, 1.62], [351, 1.24], [362, 1.15]]}, {"at": "q = (1/8, 0, 3/8)", "percent_of_zone": 6.2, "modes_as_cm-1_and_gruneisen_parameter": [[59, -0.4], [65, 0.1], [84, -0.4], [92, 0.1], [120, 1.1], [171, 1.11], [319, 1.17], [322, 1.24], [325, 1.52], [327, 1.64], [354, 1.17], [362, 1.13]]}, {"at": "q = (3/8, 0, 1/8)", "percent_of_zone": 6.2, "modes_as_cm-1_and_gruneisen_parameter": [[62, -0.5], [82, 0.2], [87, -0.6], [109, 0.4], [155, 0.9], [184, 1.1], [317, 1.35], [318, 1.19], [325, 1.65], [327, 1.37], [355, 1.28], [362, 1.23]]}, {"at": "q = (3/8, 0, 3/8)", "percent_of_zone": 6.2, "modes_as_cm-1_and_gruneisen_parameter": [[60, -1.0], [65, -0.8], [80, -0.8], [88, 0.0], [178, 0.82], [193, 1.03], [319, 1.18], [320, 1.48], [326, 1.66], [328, 1.36], [349, 1.26], [354, 1.23]]}, {"at": "q = (1/4, 1/8, 1/8)", "percent_of_zone": 12.5, "modes_as_cm-1_and_gruneisen_parameter": [[62, -0.1], [66, 0.1], [94, 0.0], [110, 0.4], [130, 0.8], [187, 1.11], [314, 1.33], [321, 1.25], [322, 1.52], [334, 1.43], [357, 1.07], [361, 1.38]]}, {"at": "q = (1/4, 1/8, 3/8)", "percent_of_zone": 12.5, "modes_as_cm-1_and_gruneisen_parameter": [[65, -0.4], [75, -0.1], [90, 0.1], [105, 0.2], [150, 1.0], [174, 1.08], [317, 1.5], [320, 1.19], [325, 1.5], [329, 1.39], [355, 1.14], [360, 1.32]]}, {"at": "q = (1/2, 1/8, 1/8)", "percent_of_zone": 6.2, "modes_as_cm-1_and_gruneisen_parameter": [[75, -0.3], [91, -0.1], [96, 0.3], [111, 0.1], [165, 0.9], [183, 1.13], [320, 1.31], [320, 1.48], [325, 1.25], [325, 1.57], [355, 1.36], [362, 1.19]]}, {"at": "q = (1/2, 1/8, 3/8)", "percent_of_zone": 6.2, "modes_as_cm-1_and_gruneisen_parameter": [[68, -0.8], [79, -0.7], [80, -0.1], [99, -0.1], [178, 0.86], [198, 1.02], [320, 1.19], [322, 1.57], [323, 1.5], [327, 1.41], [351, 1.39], [356, 1.17]]}, {"at": "q = (3/8, 1/4, 1/8)", "percent_of_zone": 12.5, "modes_as_cm-1_and_gruneisen_parameter": [[77, -0.5], [87, -0.1], [94, 0.0], [122, 0.1], [169, 1.1], [189, 1.12], [314, 1.35], [320, 1.61], [325, 1.36], [335, 1.35], [353, 1.26], [360, 1.27]]}, {"at": "q = (3/8, 1/4, 3/8)", "percent_of_zone": 12.5, "modes_as_cm-1_and_gruneisen_parameter": [[79, -0.4], [85, -0.3], [98, 0.2], [122, 0.3], [169, 1.1], [187, 1.09], [318, 1.48], [319, 1.22], [321, 1.5], [332, 1.42], [356, 1.39], [361, 1.19]]}, {"at": "q = (1/2, 3/8, 1/8)", "percent_of_zone": 6.2, "modes_as_cm-1_and_gruneisen_parameter": [[77, -0.8], [88, -0.6], [91, -0.3], [111, -0.2], [202, 1.05], [206, 1.04], [317, 1.61], [326, 1.49], [327, 1.35], [334, 1.33], [345, 1.44], [356, 1.16]]}, {"at": "q = (1/2, 3/8, 3/8)", "percent_of_zone": 6.2, "modes_as_cm-1_and_gruneisen_parameter": [[85, -0.1], [101, -0.2], [106, 0.1], [122, 0.2], [187, 1.11], [194, 1.1], [309, 1.53], [316, 1.17], [330, 1.48], [333, 1.47], [351, 1.48], [366, 1.18]]}]}, "structure": {"cell": {"a": 4.002, "c": 5.718}, "sites": [["In", "1a", 0, 0, 0], ["Ga", "1c", 0.5, 0.5, 0.5], ["P", "2g", 0, 0.5, 0.2714]], "relaxed_in": "r²SCAN", "starting_structure": "an ordered model of a disordered alloy, made by putting other elements into a structure from the Materials Project or the Crystallography Open Database and relaxing it with the learned potential PET-OMat"}, "ground_state": {"method": "r²SCAN", "program": "dft", "energy_above_hull_meV_per_atom": 29, "magnetic_order": "none"}, "notes_on_the_results": {"notes": ["As a check, a set that samples the zone more coarsely (8 special wavevectors, in supercells of up to 24 atoms) gives a mean coefficient of 5.2 × 10⁻⁶/K and a mean Grüneisen parameter of 0.74. Along an axis the two sets' coefficients differ by up to 0.0 × 10⁻⁶/K. Both sets were chosen by the learned potentials PET-OMAD and PET-MAD, which give 4.8 and 5.8 × 10⁻⁶/K for the mean coefficient, on structures that the potentials relaxed and DFT didn't.", "In the coarser set of wavevectors, the Grüneisen parameters of the groups of modes differ by up to 0.01, and their mean frequencies by up to 1%.", "Modes with a negative Grüneisen parameter cancel 10% of what the rest adds to the mean coefficient. In the coarser set that share is 11%.", "In DFT the crystal has no imaginary mode at the wavevectors that were calculated for these numbers, near the volume that zero-point motion gives it. It is stable throughout the zone in the learned potentials PET-OMAD, PET-MAD and PET-OMat, on structures that the potentials relaxed and DFT didn't.", "A separate calculation of its harmonic spectrum, by frozen waves, found no imaginary mode at its own wavevectors.", "The remaining notes are on the crystal's structure and ground state.", "Another structure of this formula, one from Alexandria in space group I-42d, lies 17 meV per atom below the crystal."]}, "run_times": {"this_property": ["The learned potential PET-OMAD, relaxation, and quasi-harmonic phonons in supercells (4-atom unit cell): 54 s on 4 vCPUs (AMD EPYC).", "The learned potential PET-MAD, relaxation, and quasi-harmonic phonons in supercells (4-atom unit cell): 45 s on 4 vCPUs (AMD EPYC).", "The learned potential PET-OMat, relaxation, and quasi-harmonic phonons in supercells (4-atom unit cell): 32 s on 4 vCPUs (AMD EPYC).", "r²SCAN single point, 28 runs: from 7 s (4 atoms, 256 k-points) to 22 s (8 atoms, 128 k-points) on 4 vCPUs (AMD EPYC), summing to 6.2 min.", "r²SCAN single point, 588 runs: from 13 s (24 atoms, 48 k-points) to 55 s (32 atoms, 36 k-points) on 16 vCPUs, summing to 3.8 h.", "Together these used 62 vCPU-hours."]}}